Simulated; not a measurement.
{"formula": "SnGeTe2", "space_group": "R3m", "property": "phonon spectrum", "method": {"name": "harmonic phonons by finite displacements in r²SCAN+rVV10", "program": "The DFT code for the forces and phonopy 4.13 for the dynamical matrices, with our own scripts for the force constants, their interpolation and the sums", "known_error": "In our tests of r²SCAN on insulators without moments, the highest optical frequency at Γ, without any longitudinal shift, was typically 1.3% from the measured one (91 crystals) and the entropy at 298 K 1.2% (62), with nine in ten within about 6 and 4%, but one soft polar mode was 30% too low. Those tests had phonopy's usual interpolation, and not this one, which hasn't been tested against measurement. It's least sure for the softest sound waves, which it can make too stiff or too soft, and so for the displacements, above all in layers, chains or molecules."}, "notes": ["The force constants are from frozen waves at 4 distinct wavevectors, on a superlattice that is at least 8 Å across. The softest waves were calculated again with more k-points.", "The band gap in r²SCAN+rVV10 is too small for Born charges, so the LO–TO splitting is left out near Γ, and the top of each band of modes may be too low. So may the highest frequency, and any gap between the bands may be too wide or not be real.", "The sums over the modes are given whether or not the crystal survives to each temperature, and leave out anharmonicity and thermal expansion.", "An instability between the calculated wavevectors could be missed, as could a weak one to a uniform strain.", "The Debye temperature is that of a Debye spectrum with the same mean frequency, and can lie far from the usual one, which rests on the sound waves.", "Wavevectors q are in the reciprocal axes of the conventional cell.", "The values leave out spin–orbit coupling.", "The remaining notes are on the crystal's structure and ground state.", "With spin–orbit coupling a gap in r²SCAN+rVV10 is usually too narrow, so it needn't be nearer the real one than the gap without."], "caution": "Some of these results are doubtful; see the notes after them.", "structure": {"cell": {"a": 4.184, "c": 24.708}, "sites": [["Sn", "3a", 0, 0, 0], ["Ge", "3a", 0, 0, 0.1752], ["Te", "3a", 0, 0, 0.5974], ["Te", "3a", 0, 0, 0.7841]], "relaxed_in": "r²SCAN+rVV10", "starting_structure": "a calculated one from the Alexandria database"}, "values": {"has_imaginary_modes": false, "highest_frequency_cm-1": 186, "optical_frequencies_at_gamma_cm-1": [48, 48, 68, 119, 119, 140, 140, 151, 185], "frequencies_at_zone_boundary_cm-1": {"q = (0, 0, 3/2)": [22, 22, 43, 43, 44, 52, 118, 118, 140, 140, 166, 186], "q = (1/2, 0, 1/2)": [44, 50, 58, 65, 74, 80, 116, 126, 128, 138, 145, 169], "q = (0, 1/2, 1)": [45, 49, 58, 63, 69, 80, 113, 129, 133, 138, 144, 169]}, "dispersion_cm-1": {"(ζ, 0, 0)": {"ζ = 0": [0, 0, 0, 48, 48, 68, 119, 119, 140, 140, 151, 185], "ζ = 3/8*": [41, 48, 56, 58, 70, 82, 117, 128, 130, 139, 145, 167], "ζ = 3/4*": [35, 44, 48, 48, 63, 73, 120, 129, 132, 144, 151, 170], "ζ = 9/8*": [30, 31, 39, 44, 53, 58, 119, 122, 138, 142, 158, 180], "ζ = 3/2": [45, 49, 58, 63, 69, 80, 113, 129, 133, 138, 144, 169]}, "(ζ, ζ, 0)": {"ζ = 0": [0, 0, 0, 48, 48, 68, 119, 119, 140, 140, 151, 185], "ζ = 1/6*": [37, 50, 52, 56, 64, 72, 122, 129, 131, 143, 149, 164], "ζ = 1/4*": [41, 56, 62, 67, 73, 76, 125, 128, 132, 138, 147, 154], "ζ = 1/3*": [43, 54, 61, 68, 75, 88, 127, 130, 134, 139, 142, 146], "ζ = 1/2": [45, 49, 58, 63, 69, 80, 113, 129, 133, 138, 144, 169]}, "(0, 0, ζ)": {"ζ = 0": [0, 0, 0, 48, 48, 68, 119, 119, 140, 140, 151, 185], "ζ = 3/8*": [7, 7, 13, 47, 47, 67, 119, 119, 140, 140, 153, 185], "ζ = 3/4*": [14, 14, 26, 46, 46, 63, 119, 119, 140, 140, 159, 185], "ζ = 9/8*": [19, 19, 37, 44, 44, 57, 119, 119, 140, 140, 164, 186], "ζ = 3/2": [22, 22, 43, 43, 44, 52, 118, 118, 140, 140, 166, 186]}}, "density_of_states": {"bin_width_cm-1": 10, "percent_of_modes": [0, 0, 1, 4, 11, 11, 12, 5, 4, 0, 0, 4, 13, 12, 12, 3, 5, 1, 1]}, "mean_frequency_cm-1": 98, "mean_frequency_by_element_cm-1": {"Sn": 90, "Ge": 118, "Te": 92}, "debye_temperature_of_the_mean_frequency_K": 187, "widest_gap_cm-1": 25, "branch_groups": [{"branches": 6, "range_cm-1": [0, 88], "kinetic_energy_percent": {"Te": 57, "Sn": 27, "Ge": 16}}, {"branches": 6, "range_cm-1": [113, 186], "kinetic_energy_percent": {"Te": 43, "Ge": 34, "Sn": 23}}], "zero_point_energy_meV_per_atom": 18.2, "vibrational_free_energy_meV_per_atom": {"50 K": 16, "100 K": 8, "200 K": -23, "298 K": -66, "600 K": -243, "1000 K": -538}, "vibrational_entropy_J_per_K_mol_atoms": {"50 K": 9.5, "100 K": 21.7, "200 K": 37.3, "298 K": 47.0, "600 K": 64.2, "1000 K": 76.9}, "isochoric_heat_capacity_J_per_K_mol_atoms": {"50 K": 13.9, "100 K": 20.8, "200 K": 23.8, "298 K": 24.4, "600 K": 24.8, "1000 K": 24.9}, "isochoric_specific_heat_at_298_K_J_per_g_K": 0.219, "mean_on_site_force_constant_N_per_m": {"Sn": 69, "Ge": 67, "Te": 76}, "rms_displacement_along_one_axis_at_298_K_Å": {"Sn": 0.13, "Ge": 0.125, "Te": 0.121}, "rms_displacement_along_one_axis_at_0_K_Å": {"Sn": 0.045, "Ge": 0.05, "Te": 0.043}, "rms_displacement_by_axis_at_298_K_Å": {"Sn": {"c": 0.134, "perpendicular to c": 0.128}, "Ge": {"c": 0.131, "perpendicular to c": 0.122}, "Te": {"c": 0.138, "perpendicular to c": 0.112}}}, "ground_state": {"method": "r²SCAN+rVV10", "program": "dft", "energy_above_hull_meV_per_atom": 63, "magnetic_order": "none"}, "notes_on_the_results": {"notes": ["For the interpolation, each force constant is shared among its pair's periodic images, with weights that fall as the seventh power of their distance, and the shares are then adjusted to meet Born and Huang's conditions of rotational invariance and zero stress. That leaves the modes at the superlattice's own wavevectors as they were calculated.", "With so small a gap the electrons are smeared by 0.15 eV, as a metal's are, which can put some of them across it.", "The zone's boundary is listed only where a wave doubles the cell. The softest mode there has 57% of its kinetic energy on Te, 28% on Sn and 15% on Ge, and moves the atoms mostly perpendicular to c.", "The displacements are rough, since they rest on long waves that slide layers, chains or molecules past one another.", "The dispersion's lines are in the reciprocal axes of the conventional cell, and run from Γ up to the wave that doubles the primitive cell. A point with * is interpolated, which is least sure for the lowest branches, and can make a real mode imaginary, or an imaginary one real. On a superlattice under 10 Å across, a low mode with * can be off by half or more, as one was in our test of HfVGe. Without the LO–TO splitting, its longitudinal modes may be too low at ζ = 0, and any interpolated point is less sure.", "The remaining notes are on the crystal's structure and ground state.", "Another structure of this formula, one from Alexandria in space group R-3m, lies 27 meV per atom below the crystal.", "In r²SCAN+rVV10, a gap as narrow as this crystal's is often half the real one, or less."]}, "run_times": {"this_property": ["r²SCAN+rVV10 single point (4 atoms, 1,568 k-points): 50 s on 4 vCPUs (Intel Xeon).", "r²SCAN+rVV10 single point, 33 runs: from 14 s (4 atoms, 3,200 k-points) to 75 s (8 atoms, 1,600 k-points) on 16 vCPUs (AMD EPYC), summing to 23 min.", "phonopy, phonon spectrum and thermal properties from given force constants (4 atoms): 2 s on 4 vCPUs (AMD EPYC).", "phonopy, phonon spectrum and thermal properties from given force constants (4 atoms): 1 s on 1 vCPU (Intel Xeon).", "phonopy, phonon density of states from given force constants (4 atoms): 1 s on 1 vCPU (Intel Xeon).", "phonopy, phonon dispersion from given force constants (4 atoms): 1 s on 1 vCPU (Intel Xeon).", "Together these used 6.2 vCPU-hours."]}}